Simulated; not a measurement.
{"formula": "BP", "space_group": "P6_3mc", "property": "point defect", "of": {"defect": "interstitial Li"}, "method": {"name": "HSE06 supercell at one k-point, with the atoms held where r²SCAN left them after a search in PBEsol, and corrected for its size", "program": "VASP 6.6.1, with our DFT code for the band gap and the permittivities, and pydefect 0.10.1 for the correction", "known_error": "This sort of defect wasn't checked systematically, but donors' levels deeper than 0.1 eV were 0.3 eV from measured ones on average, and anion vacancies' 0.5 eV."}, "notes": ["Charges from +1 to −1 were calculated, in a supercell of 72 atoms whose images lie 9.6 Å apart. There, at one mean-value k-point, away from Γ, VASP relaxed eight defect structures with PBEsol, and then, with r²SCAN, the best at each charge that the defect held. A relaxation stops, often at its first step in the second functional, once it is predicted to gain under 4 meV more in the first or 8 meV in the second, and that gain is counted. One that runs out of steps may have up to 50 meV left. The size correction (after Kumagai and Oba) uses a static permittivity of 8.6 to 9.1 by axis.", "Only the nearest neighbours are listed, so longer bonds may be left out.", "A shallow level's depth isn't the hybrid's own, since the model takes its mass and permittivity from the study in r²SCAN.", "The remaining notes are on the crystal's structure and ground state.", "A real form can lie above another if it is made at high pressure or temperature. DFT can also misrank two forms, as r²SCAN puts rutile above anatase, and hcp Co above bcc.", "The gap in r²SCAN is typically 20 to 30% too narrow, by our tests."], "values": {"host_band_gap_eV": 1.71, "stable_charges": [1, 0], "transition_levels": [{"charges": "+1/0", "above_valence_band_eV": 1.65, "below_conduction_band_eV": 0.06, "kind": "shallow donor"}]}, "structure": {"cell": {"a": 3.191, "c": 5.295}, "sites": [["B", "2b", "1/3", "2/3", 0], ["P", "2b", "1/3", "2/3", 0.3742]], "relaxed_in": "r²SCAN", "starting_structure": "a calculated one from the Materials Project"}, "ground_state": {"method": "r²SCAN", "program": "our DFT code", "energy_above_hull_meV_per_atom": 14, "magnetic_order": "none"}, "notes_on_the_results": {"notes": ["VASP then ran HSE06 on two of the defect's structures and on the perfect cell, with the atoms held. Those are the states that were stable in r²SCAN or might become so, and the hybrid hasn't tested any other charge. The valence-band top is the perfect cell's highest level, moved by r²SCAN's step from its k-point to the true top, and the gap of 1.7 eV is HSE06's by our DFT code.", "As the Fermi level rises through the gap, the defect's charge goes from +1 to 0. (+1/0) is shallow: no deeper state of its electron was found, and a hydrogen-like model with a calculated band mass of 0.34 free-electron masses binds it by roughly 0.06 eV. No negative state was found to be stable in the gap.", "Counting from the valence-band top, the study from r²SCAN's energies, in the same gap, has (+1/0) shallow, about 0.06 eV from the conduction-band bottom by a hydrogen-like model.", "At a charge of +1, it has 3 B at 2.06 Å and 6 P at 2.25 to 2.41 Å.", "The remaining notes are on the crystal's structure and ground state.", "The crystal lies 14 meV per atom above another structure of this formula, a measured one (COD 9008835) in space group F-43m."]}, "run_times": {"this_property": ["Our DFT code, r²SCAN single point (4 atoms, 245 k-points): 3 s on 4 vCPUs (Intel Xeon 6975P-C).", "Our DFT code, HSE06 single point with band energies (4 atoms, 405 k-points, bands at 1 k-point): 20 s on 16 vCPUs (Intel Xeon).", "Our DFT code, r²SCAN single point with band energies (4 atoms, 486 k-points, bands at 4 k-points): 3 s on 4 vCPUs (Intel Xeon 6975P-C).", "Our DFT code, r²SCAN DFPT Γ-point phonons, permittivity and Born charges with their ground state (4 atoms, 405 k-points, further k-points of its own for the field's response): 23 s on 4 vCPUs (Intel Xeon).", "pydefect, finite-size charge corrections, 9 runs: 2 to 3 s each on 4 vCPUs (AMD EPYC), summing to 25 s.", "Its runs, timed or not, include those on the perfect crystal, and the semilocal search for the defect's structures."]}}